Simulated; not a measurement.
{"formula": "CrO3", "space_group": "Pnma", "property": "orbital make-up of the electronic states", "method": {"name": "r²SCAN+rVV10, with Löwdin's projections of the states", "program": "our DFT code", "known_error": "In our tests on 61 crystals, our DFT code and VASP agreed within 0.05 eV on a centre and 1 point on a share nine times in ten, but another choice of orbitals often changes a share by 10 to 60% of itself, and typically moves a centre by 0.1 eV, or by 0.3 for an early metal's d and 0.7 for a metal's p."}, "notes": ["Our DFT code projects the states on free atoms' orbitals, made orthogonal by Löwdin's method, and our own script averages over energy, so counts and shares are approximate.", "A shell's centre is the mean energy of the middle 80% of its filled states, over all its element's atoms, and its marks are the means around their 10% and 90% points. Its count includes its share of the bonds, so a formally empty shell has one too.", "What a shell has below the lowest energy that is counted, as in the 2s bands of N, O and F, is left out, so its count can be short.", "Energies are from the valence-band top, and states are counted down to −12 eV. A shell may have gaps between its marks, so its centre is a mean and needn't be a level. Weight in a distant band can pull a mark far out, and the centre too.", "The shares of the highest filled and the lowest empty state are means over any states that are degenerate with them. Those within 0.3 eV can differ, since a flatter band nearby can outweigh that state.", "The rest of the states lies in shells that aren't named, such as most elements' outer s, or in no orbital, as between the atoms. Most metals' empty p shells aren't projected on, so their neighbours' counts and shares take in part of that weight.", "The remaining notes are on the crystal's structure and ground state.", "The gap in r²SCAN+rVV10 is typically 20 to 30% too narrow, by our tests."], "structure": {"cell": {"a": 5.573, "b": 7.77, "c": 5.007}, "sites": [["Cr", "4c", 0.2366, 0.25, 0.0595], ["O", "4c", 0.0305, 0.25, 0.3165], ["O", "8d", 0.1988, 0.088, 0.8786]], "relaxed_in": "r²SCAN+rVV10", "starting_structure": "a calculated one from the Alexandria database"}, "values": {"filled_shells": {"Cr 3d": {"electrons_per_atom": 3.9, "centre_eV": -3.8, "lower_mark_eV": -5.2, "upper_mark_eV": -2.4}, "O 2p": {"electrons_per_atom": 4.5, "centre_eV": -2.37, "lower_mark_eV": -4.7, "upper_mark_eV": -0.4}}, "shares_within_0.3_eV_of_the_valence_band_top_percent": {"O 2p": 99, "Cr 3d": 1, "the rest": 1}, "shares_within_0.3_eV_of_the_conduction_band_bottom_percent": {"Cr 3d": 66, "O 2p": 29, "the rest": 5}, "shares_of_the_highest_filled_state_percent": {"O 2p": 99, "the rest": 1}, "shares_of_the_lowest_empty_state_percent": {"Cr 3d": 70, "O 2p": 25, "the rest": 4}}, "ground_state": {"method": "r²SCAN+rVV10", "program": "our DFT code", "energy_above_hull_meV_per_atom": 64, "magnetic_order": "none"}, "notes_on_the_results": {"notes": ["The remaining notes are on the crystal's structure and ground state.", "Another structure of this formula, one from the Materials Project in space group Ama2, lies 21 meV per atom below the crystal."]}, "run_times": {"this_property": ["Our DFT code, r²SCAN+rVV10 single point with density of states (16 atoms, 100 k-points, 770-point k-mesh for the density of states): 26 s on 16 vCPUs (Intel Xeon)."]}}